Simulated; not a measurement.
{"formula": "CsMgPdF6", "space_group": "Imma", "property": "electric field gradients and quadrupole couplings", "method": {"name": "r²SCAN", "program": "dft", "known_error": "In our tests on 74 crystals, none a known magnet or with a U, 83 quadrupole couplings lay typically 10% from the measured ones, but small ones can be far off, and in four salts with nearly degenerate d orbitals Fe's Mössbauer splittings were mostly 1.6 to 3 times too large."}, "notes": ["The gradients are for atoms at rest. Vzz is the tensor's principal value of largest size. A coupling is the size of eQVzz/h, for the isotope's tabulated quadrupole moment Q (Stone, IAEA, INDC(NDS)-0833, 2021). A site's number counts its element's sites in the structure's order.", "The gradients are those of the magnetic state, whose order, uneven filling of the orbitals or slight distortion can give a site a gradient or an asymmetry that the structure's symmetry forbids. Where it makes a site's atoms differ, the largest is given. An NQR line leaves out the hyperfine field of that order, which would split it.", "The remaining notes are on the crystal's structure and ground state.", "r²SCAN can choose the wrong magnetic order, or give one to a crystal that really has none."], "caution": "The crystal's structure or ground state is in some doubt; see the notes after the results.", "values": {"sites": {"Cs": {"Vzz_1e21_V_per_m2": -3.98, "asymmetry": 0.19, "isotope": "133Cs", "quadrupole_coupling_size_MHz": 0.33, "highest_NQR_line_MHz": 0.071}, "Mg": {"Vzz_1e21_V_per_m2": -2.18, "asymmetry": 0.09, "Vzz_axis": "towards a neighbouring F", "isotope": "25Mg", "quadrupole_coupling_size_MHz": 10.5, "highest_NQR_line_MHz": 3.13}, "Pd": {"Vzz_1e21_V_per_m2": null}, "F1": {"Vzz_1e21_V_per_m2": 3.77, "asymmetry": 0.35}, "F2": {"Vzz_1e21_V_per_m2": 14.2, "asymmetry": 0.27}, "F3": {"Vzz_1e21_V_per_m2": 16.6, "asymmetry": 0.15}}}, "structure": {"cell": {"a": 7.189, "b": 7.832, "c": 10.274}, "sites": [["Cs", "4e", 0, 0.25, 0.6096], ["Mg", "4c", 0.25, 0.25, 0.25], ["Pd", "4a", 0, 0, 0], ["F", "4e", 0, 0.25, 0.3117], ["F", "4e", 0, 0.25, 0.9138], ["F", "16j", 0.1996, 0.063, 0.1206]], "relaxed_in": "r²SCAN", "starting_structure": "a calculated one from the Alexandria database"}, "ground_state": {"method": "r²SCAN", "program": "dft", "energy_above_hull_meV_per_atom": 22, "magnetic_order": "antiferromagnetic"}, "notes_on_the_results": {"notes": ["In 10²¹ V/m², Vzz comes out as −18.9 (asymmetry 0.08) at Pd. That isn't given as a value, since it's what is left of large parts that cancel, on which our codes have disagreed.", "Among the atoms of Mg, Vzz lies along 2 different directions.", "The remaining notes are on the crystal's structure and ground state.", "Without a U, the gap in r²SCAN of a compound with moments on an open d shell can be several times too narrow."]}, "run_times": {"this_property": ["r²SCAN single point with electric field gradients (36 atoms, 72 k-points, spin-polarised): 56 s on 16 vCPUs (Intel Xeon)."]}}